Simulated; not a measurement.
{"formula": "Cs2LaNpS4", "space_group": "P-3m1", "property": "effective masses", "method": {"name": "r²SCAN+rVV10 without spin–orbit coupling or phonons, as the bare bands' conductivity masses, averaged over each edge's carriers at 300 K", "program": "The DFT code and BoltzTraP2 26.3.1", "known_error": "We have no test on magnets or on f bands, whose masses depend strongly on the functional."}, "notes": ["A carrier's mass is the harmonic mean over directions.", "The distance to the next band is the least at one k-point, among the states within 0.1 eV of the edge.", "The masses are averaged over magnetic domains.", "A density-of-states mass is that of one band with both spins which would hold as many carriers.", "The moments are held in their order, which a real crystal may have lost at 300 K. Another order, even of nearly the same energy, can halve or double a heavy mass.", "Values are capped at 50 mₑ. A heavier mass is only rough, and the interpolation's noise can make it far too light.", "In reality an actinide's 5f bands are much changed by spin–orbit coupling and by correlation, which are left out, so the figures for any edge that is made of them are only a rough guide.", "The remaining notes are on the crystal's structure and ground state.", "A partly filled 5f shell has several states in r²SCAN, and a calculation can end in one that is up to 0.1 eV per atom above the lowest, with another gap and another ranking of the magnetic orders.", "The ground state's moments on neptunium are the spins alone, without the orbital moments that spin–orbit coupling brings. The real moments on neptunium, and their order, may be quite different, or they may vanish.", "r²SCAN puts the filled 5f levels of neptunium too high and the empty ones too low, so the real gap may be much wider than r²SCAN's.", "The ground state's two gaps alone don't show whether spin–orbit coupling has inverted the bands.", "With spin–orbit coupling a gap in r²SCAN+rVV10 is usually too narrow, unless the bands are inverted, so it needn't be nearer the real one than the gap without.", "r²SCAN+rVV10 can choose the wrong magnetic order, or give one to a crystal that really has none."], "caution": "Some of these results are doubtful; see the notes after them.", "structure": {"cell": {"a": 4.246, "c": 16.052}, "sites": [["Cs", "2d", "1/3", "2/3", 0.2523], ["La", "1a", 0, 0, 0], ["Np", "1b", 0, 0, 0.5], ["S", "2d", "1/3", "2/3", 0.5918], ["S", "2d", "1/3", "2/3", 0.9034]], "relaxed_in": "r²SCAN+rVV10", "starting_structure": "a calculated one from the Open Quantum Materials Database"}, "values": {"electron_mass_mₑ": 0.53, "electron_masses_by_direction_mₑ": {"in the ab plane": 0.5, "along c": 0.62}, "electron_density_of_states_mass_mₑ": 0.74, "effective_density_of_conduction_states_at_300_K_per_cm3": 1.6e+19, "conduction_bottom_at": "M", "distance_to_the_next_conduction_band_of_its_spin_eV": 0.31, "distance_to_the_conduction_bottom_of_the_other_spin_eV": 0.15, "hole_mass_mₑ": 1.8, "hole_masses_by_direction_mₑ": {"in the ab plane": 1.2, "along c": "over 50"}, "hole_density_of_states_mass_mₑ": 1.5, "effective_density_of_valence_states_at_300_K_per_cm3": 4.7e+19, "valence_top_at": "Γ", "distance_to_the_next_valence_band_of_its_spin_eV": 0.22, "distance_to_the_valence_top_of_the_other_spin_eV": 2.15}, "ground_state": {"method": "r²SCAN+rVV10", "program": "dft", "energy_above_hull_meV_per_atom": 2, "magnetic_order": "ferromagnetic", "kind_of_order_is_decided_in_this_method": false}, "notes_on_the_results": {"notes": ["Spin–orbit coupling, which is left out, takes much of r²SCAN+rVV10's gap, so the real masses may be far from these, and even several times lighter.", "Holes, whose edge lies at Γ: 1.23 mₑ in the ab plane and 480 along c, with a harmonic mean of 1.85. Their density-of-states mass, that of one band with both spins which would hold as many carriers as all their valleys do, is 1.53 mₑ. At the edge's own wavevector, the next band of its spin lies 0.29 eV lower. Among the states within 0.1 eV of the edge, that vertical distance falls to about 0.22 eV. The other spin's edge lies about 2.15 eV lower.", "The gap of these bands, 0.59 eV, is well under HSE06's, 1.44, so their edges may be other states than the real ones, or have other shapes.", "The remaining notes are on the crystal's structure and ground state.", "The magnetic order is undecided, since the lowest states are too close to rank with confidence."]}, "run_times": {"this_property": ["r²SCAN+rVV10 single point with band energies, 6 runs (8 atoms, 160 k-points, spin-polarised): from 61 s to 2.7 min (both of those: bands at 320 k-points) on 16 vCPUs, summing to 11 min.", "BoltzTraP2, band interpolation and Boltzmann transport (8 atoms, 6 bands, 603 irreducible k-points): 27 s on 4 vCPUs (Intel Xeon).", "Together these used 2.8 vCPU-hours."]}}